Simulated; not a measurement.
{"formula": "La3Ag2Ga4", "space_group": "C2/m", "property": "relaxed structure and formation energy", "method": {"name": "r²SCAN", "program": "dft", "known_error": "On alloys and other crystals with few anions or none in our tests, it missed measured formation enthalpies by 0.05 eV per atom and volumes by 1.5% on average. Its competing phases and elements may have used any of our builds. Put on one zero, their energies agreed within 0.13 meV per atom in nine of ten, but about one magnetic run in fifty ended in another state."}, "notes": ["A learned potential took the relaxation's first steps, and DFT finished it. No distortion of lower symmetry was looked for, except any that an order of spins or orbitals brings, so the crystal may be unstable against one.", "The hull is built from a list of measured and predicted phases of these elements, in the same method. Most of those were relaxed by a learned potential and then loosely by DFT, which in a few left the potential's cell as it was.", "In our tests the cohesive energies of 22 transition metals missed by 0.4 eV per atom on average, and a compound carries its elements' errors in proportion.", "The states at the Fermi level are averaged over about 0.1 eV.", "A label such as La1 counts that element's sites, in the structure's order.", "The formation energy is relative to double hcp La, fcc Ag and α-Ga.", "Our list of phases has no other structure of this formula, so none was compared."], "structure": {"cell": {"a": 11.266, "b": 4.642, "c": 8.784, "beta": 111.32}, "sites": [["La", "2a", 0, 0, 0], ["La", "4i", 0.3278, 0, 0.3419], ["Ag", "4i", 0.3995, 0, 0.7304], ["Ga", "4i", 0.0275, 0, 0.3665], ["Ga", "4i", 0.2579, 0, 0.9236]], "relaxed_in": "r²SCAN", "before_relaxation": {"source": "a calculated one from the Alexandria database", "space_group": "C2/m", "cell": {"a": 11.248, "b": 4.683, "c": 8.85, "beta": 112.32}, "sites": [["La", "2a", 0, 0, 0], ["La", "4i", 0.3281, 0, 0.3414], ["Ag", "4i", 0.3992, 0, 0.7301], ["Ga", "4i", 0.0273, 0, 0.3658], ["Ga", "4i", 0.2578, 0, 0.9233]]}}, "values": {"formation_energy_eV_per_atom": -0.607, "energy_above_hull_meV_per_atom": 42, "cohesive_energy_eV_per_atom": 3.82, "band_gap_eV": 0.0, "states_at_fermi_level_per_eV_per_atom": 0.54, "unenhanced_sommerfeld_coefficient_mJ_per_K2_per_mol_of_atoms": 1.28, "density_g_per_cm3": 7.07, "volume_Å3_per_atom": 23.77, "magnetic_order": "none", "dimensions_of_bonding": 3, "is_polar": false, "nearest_neighbours_Å": {"Ga–Ga": 2.64, "Ag–Ga": 2.7, "La–Ga": 3.12}, "neighbours": {"La1": "8 Ga (2 at 3.12, 2 at 3.21 and 4 at 3.46 Å), 4 Ag at 3.21 Å and 2 La at 3.82 Å", "La2": "8 Ga at 3.18 to 3.47 Å, 4 Ag (1 at 3.21, 2 at 3.34 and 1 at 3.36 Å) and 2 La at 3.82 and 3.86 Å", "Ag": "3 Ga (2 at 2.70 and 1 at 2.72 Å) and 6 La (3 at 3.21, 2 at 3.34 and 1 at 3.36 Å)", "Ga1": "2 Ga at 2.64 and 3.30 Å, 2 Ag at 2.70 Å and 6 La at 3.12 to 3.47 Å", "Ga2": "1 Ag at 2.72 Å, 3 Ga (2 at 2.72 and 1 at 3.30 Å) and 6 La at 3.18 to 3.47 Å"}, "lowest_mixture_of_other_formulas": [{"formula": "LaAgGa", "space_group": "Imm2", "share_of_atoms": 0.667, "formation_energy_eV_per_atom": -0.565, "structure_is_by_analogy": true}, {"formula": "LaGa2", "space_group": "P6/mmm", "share_of_atoms": 0.333, "formation_energy_eV_per_atom": -0.819, "structure_is_from": "the Materials Project"}], "energy_above_that_mixture_meV_per_atom": 42}, "notes_on_the_results": {"notes": ["No lower state came from starting with parallel or opposed spins."]}, "run_times": {"relaxation_and_ground_state": ["The learned potential PET-MAD, first guess at the structure, which DFT may not use (9 atoms): 11 s on 4 vCPUs (AMD EPYC).", "r²SCAN single point, 3 runs (9 atoms): from 12 s (180 k-points, light settings) to 24 s (50 k-points, spin-polarised) on 4 vCPUs (AMD EPYC), summing to 50 s.", "r²SCAN single point, 9 runs: from 10 s (9 atoms, 180 k-points, spin-polarised, light settings) to 27 s (18 atoms, 96 k-points, spin-polarised, light settings) on 16 vCPUs (AMD EPYC), summing to 2.4 min.", "r²SCAN relaxation, 2 runs (9 atoms): 18 s (192 k-points, 6 steps) and 18 s (480 k-points, 4 steps) on 16 vCPUs (AMD EPYC).", "r²SCAN single point with band energies (9 atoms, 240 k-points, bands at 264 k-points): 19 s on 16 vCPUs (AMD EPYC).", "Together these used 57 vCPU-minutes."]}}